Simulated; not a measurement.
{"formula": "Y3TaO7", "space_group": "C222_1", "property": "point defect", "of": {"defect": "F on O's site", "site": ["O", "8c", 0.1804, 0.3717, 0.5425]}, "method": {"name": "r²SCAN supercell at one k-point, searched from several starting structures in PBEsol, relaxed in VASP, given its energies by single points in our DFT code, corrected for its size, and set against HSE06's band edges", "program": "VASP 6.6.1 for the supercells' structures, with our DFT code for their energies, our DFT code for the band edges and the permittivity, and pydefect 0.10.1 for the correction", "known_error": "Twenty donors' levels were 0.15 eV from measured ones on average, but the seven deeper than 0.1 eV were 0.4 off and the worst 1.4; formation energies were 0.5 eV off for Schottky and Frenkel pairs, nearly all in halides, and a like calculation of neutral oxygen vacancies was 0.8 eV off. All those tests but the oxygen vacancies' had VASP's energies for the supercells, and not our DFT code's. The cells weren't relaxed again in our DFT code, which would usually change the energies only slightly. A capture's relaxation and emission peak are more sensitive to that."}, "notes": ["Charges from +1 to −1 were calculated, in a supercell of 66 atoms whose images lie 9.8 Å apart. There, at one mean-value k-point, away from Γ, VASP relaxed eleven defect structures with PBEsol, and then, with r²SCAN, the best at each charge that the defect held. A relaxation stops, often at its first step in the second functional, once it is predicted to gain under 4 meV more in the first or 8 meV in the second, and that gain is counted. One that runs out of steps may have up to 50 meV left. The size correction (after Kumagai and Oba) uses a static permittivity of 22 to 24 by axis. Of three sites it is on the one that is lowest at a charge of +1, by 0.02 and 0.95 eV in PBEsol. Its other charges were started only there, and on another site its levels may differ. Of the five sites that O has, only three were calculated.", "The remaining notes are on the crystal's structure and ground state.", "In a wide-gap oxide of Ti, V, Nb, Ta, Mo or W, the gap in r²SCAN is typically 0 to 15% below the measured edge of absorption, by our tests."], "caution": "Some of these results are doubtful; see the notes after them.", "values": {"host_band_gap_eV": 5.15, "stable_charges": [1, 0, -1], "transition_levels": [{"charges": "+1/0", "above_valence_band_eV": 3.95, "below_conduction_band_eV": 1.2, "kind": "electron localised at the defect"}, {"charges": "0/-1", "above_valence_band_eV": null, "below_conduction_band_eV": null}], "formation_energy_with_fermi_level_at_valence_band_top_eV": {"+1": -3.24, "0": 0.71, "-1": 4.72}, "formation_energy_with_fermi_level_in_mid_gap_eV": -0.67, "growth_for_these_energies": {"favours_the_defect": "most", "chemical_potentials_from_elements_at_0_K_eV": {"F": -5.21, "O": -4.65}, "in_equilibrium_with": ["elemental Ta", "solid YTaO₄ from the Materials Project", "solid YOF from the Materials Project"]}, "unpaired_electrons": {"+1": 0, "0": 1, "-1": 0}, "capture_of_a_carrier": {"charge_before": 0, "captures": "hole", "zero_phonon_line_eV": 3.95, "relaxation_energy_eV": 1.24, "mean_phonon_energy_meV": 57, "huang_rhys_factor": 21.7, "classical_barrier_to_nonradiative_capture_eV": 1.48, "emission_peak_if_radiative_eV": 2.71, "emission_width_at_300_K_eV": 0.7}}, "structure": {"cell": {"a": 7.505, "b": 10.491, "c": 7.432}, "sites": [["Y", "4a", -0.0324, 0, 0], ["Y", "8c", 0.2328, 0.2675, 0.2579], ["Ta", "4a", 0.4982, 0, 0], ["O", "4b", 0, 0.1396, 0.25], ["O", "4b", 0, 0.433, 0.25], ["O", "4b", 0, 0.8712, 0.25], ["O", "8c", 0.1804, 0.3717, 0.5425], ["O", "8c", 0.2046, 0.3772, 0.9755]], "relaxed_in": "r²SCAN", "starting_structure": "a measured one from the Crystallography Open Database"}, "ground_state": {"method": "r²SCAN", "program": "our DFT code", "energy_above_hull_meV_per_atom": 0, "magnetic_order": "none"}, "notes_on_the_results": {"notes": ["Aligned by the mean electrostatic potential, HSE06's valence-band top lies 0.73 eV below r²SCAN's, and its conduction-band bottom 0.34 eV above r²SCAN's, whose gap is 4.08 eV with the supercell's settings. These values leave out spin–orbit coupling, which narrows the ground state's gap by 0.07 eV. Unless it is said below, a deep level stays put while those edges move, so its depth changes by that edge's shift.", "The formation energies and levels are from single points in our DFT code with r²SCAN, at the same k-point, on the structures that VASP relaxed: the perfect cell's and the defect's at charges of +1, 0 and −1, and also as the trapped electron distorts it. The elements' energies are our DFT code's too, as the chemical potentials are. The structures, the spins, the orbitals that decide which states count and the relaxation that follows a capture are VASP's. So are r²SCAN's own gap and band edges above, and the energy by which the perfect crystal traps a carrier, which therefore compares only roughly with the energies here.", "At the level (+1/0) the electron is localised on a single Ta (one with 1 F and 5 O neighbours). Its energy is taken from the orbital that it fills, in the distorted cell with that orbital empty, since r²SCAN would spread it out, and moves with the conduction-band bottom from r²SCAN to HSE06. The level (0/−1) isn't settled, since if the localised electron comes out too deep, it comes out too near the conduction band. The crossing (+1/−1) doesn't depend on that, and lies 3.98 eV above the valence-band top.", "At a charge of +1, it has 1 Ta at 2.15 Å, 2 Y at 2.31 to 2.50 Å and 1 O at 2.58 Å, where O had 1 Ta at 1.93 Å, 2 Y at 2.26 to 2.41 Å and 1 O at 2.64 Å. At a charge of −1, it has 1 Ta at 2.23 Å, 2 Y at 2.31 to 2.50 Å and 3 O at 2.47 to 2.73 Å, where O had 1 Ta at 1.93 Å, 2 Y at 2.26 to 2.41 Å and 3 O at 2.64 to 2.79 Å. At a charge of 0 the defect has the localised electron. 49% of its orbital is on one Ta, with 16% on another Ta nearby. The first Ta's 5 bonds to O, of 1.87 to 1.99 Å, lengthen by between 0.02 and 0.09 Å, and its bond to F, of 2.15 Å, lengthens by 0.04 Å.", "At a charge of 0 the defect can capture a hole from the valence-band top, which frees 3.95 eV. The atoms then move, by 3.5 amu^½ Å in mass-weighted distance, and give 1.24 eV to phonons, so the emission peaks at 2.71 eV. Of that relaxation, 0.35 eV is the correction for the cell's size, mostly for the ions' polarisation beyond it. The motion and its forces are only those within the cell. By the forces that set off that motion, the phonons' mean energy is 57 meV, and so the Huang–Rhys factor is 22. That makes the band 0.63 eV wide at half its height in the cold, and 0.70 eV at 300 K. The two states' parabolas cross 1.5 eV up, which is the classical barrier to capture without light. Any error in HSE06's gap passes into these energies. Stiff modes rule the phonons' mean energy, so the Huang–Rhys factor is a lower bound. The hole is taken from its band's edge, though by this method it first traps itself in this crystal, by 0.67 eV, which would lower the zero-phonon line by as much. In our tests in GaN, this method's emission peaks were 0.15 to 0.9 eV too low.", "By this method an electron also traps itself in the perfect crystal, by 0.84 eV, so no more than the rest of its depth binds it to the defect.", "These numbers aren't settled, and are only for information. Counted from the valence-band top, the runs put the level (0/−1) at 4.01 eV.", "F₂ and O₂ are taken as no richer than at 1000 K and 1 bar, and all else is at 0 K. With the Fermi level less than 3.24 eV above the valence-band top, or less than 0.43 eV below the conduction-band bottom, its energy is below zero, so it would form until it had pushed the Fermi level back.", "The charge 0 is stable by only 0.03 eV, which is within this method's error, so it may not be stable at all. Only the nearest neighbours are listed, so longer bonds may be left out. In such a compound of Ta, HSE06's gap may be too wide as well as too narrow, and the levels' depths err with it. The edges' error also passes into the formation energies of charged states, and of those with a shallow or localised carrier.", "Another form of this crystal is 1 meV per atom lower, so this one may be unstable to a distortion that this supercell can't hold."]}, "run_times": {"this_property": ["Our DFT code, r²SCAN single point, 6 runs: from 14 s (66 atoms, 1 k-point, charged cell) to 46 s (66 atoms, 1 k-point, spin-polarised) on 4 vCPUs, summing to 2.5 min.", "Our DFT code, HSE06 single point with band energies (22 atoms, 3×3×3 k-mesh, bands at 4 k-points): 82 s on 16 vCPUs (AMD EPYC).", "Our DFT code, r²SCAN single point with band energies, 2 runs (22 atoms, 64 k-points): 20 s (bands at 4 k-points) and 32 s (bands at 13 k-points) on 4 vCPUs.", "Our DFT code, r²SCAN DFPT Γ-point phonons, permittivity and Born charges with their ground state (22 atoms, 36 k-points, further k-points of its own for the field's response): 81 s on 16 vCPUs (AMD EPYC).", "pydefect, finite-size charge corrections, 15 runs: 2 to 3 s each on 4 vCPUs (AMD EPYC), summing to 38 s.", "Its runs, timed or not, include those on the perfect crystal, and any on an element, but not those behind its hull of competing phases."]}}